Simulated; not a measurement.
{"formula": "CeCo4B4", "space_group": "P4_2/nmc", "property": "magnetic ordering temperature, exchange couplings and magnons", "method": {"name": "r²SCAN linear response, with a classical Monte Carlo", "program": "The DFT code and UppASD 6.0.2"}, "notes": ["The spins are turned slightly, with all the electrons free to relax, and the energy is mapped on E = −Σ J e·e over pairs of unit vectors, so a positive J favours parallel spins.", "The model leaves out anisotropy, which can hold a collinear order against a small gain.", "The Curie–Weiss temperature is much rougher than an ordering temperature, and can have the wrong sign where couplings compete.", "A coupling's neighbours are the number of such pairs that an atom of its first site has, on average.", "The remaining notes are on the crystal's structure and ground state.", "r²SCAN leaves the 4f electron of trivalent Ce at the Fermi level, which can make an insulator a metal. A partly filled 4f shell has several states in r²SCAN, and a calculation can end in one that is up to 0.1 eV per atom above the lowest. r²SCAN puts the magnetic metals Cr, Fe and Co too low in energy beside many of their compounds, so one that has been made can seem unstable, most of all where that element is among its competing phases.", "r²SCAN can give a metal moments that are too large, or that the real one lacks, and can choose the wrong order."], "caution": "Some of these results are doubtful; see the notes after them.", "structure": {"origin_choice": 2, "cell": {"a": 5.043, "c": 6.986}, "sites": [["Ce", "2a", 0.75, 0.25, 0.75], ["Co", "8g", 0.25, 0.5042, 0.6158], ["B", "8g", 0.25, 0.0768, 0.9097]], "relaxed_in": "r²SCAN", "starting_structure": "a measured one from the Crystallography Open Database"}, "values": {"neel_temperature_K": null, "mean_field_temperature_K": null, "curie_weiss_temperature_K": 290, "model_keeps_the_order": false, "magnon_bandwidth_meV": null, "mean_spins_with_what_they_induce_μB": {"Co": 0.74}, "chief_couplings": [{"pair": "Co–Co", "distance_Å": 2.48, "neighbours": 1, "spins": "parallel", "J_meV": 33.9}, {"pair": "Co–Co", "distance_Å": 2.57, "neighbours": 2, "spins": "parallel", "J_meV": 30.2}, {"pair": "Co–Co", "distance_Å": 2.57, "neighbours": 1, "spins": "opposed", "J_meV": -5.6}, {"pair": "Co–Co", "distance_Å": 3.0, "neighbours": 1, "spins": "parallel", "J_meV": 6.4}, {"pair": "Co–Co", "distance_Å": 3.0, "neighbours": 1, "spins": "opposed", "J_meV": 3.1}, {"pair": "Co–Co", "distance_Å": 3.92, "neighbours": 4, "spins": "half opposed", "J_meV": -3.3}, {"pair": "Co–Co", "distance_Å": 3.94, "neighbours": 4, "spins": "half opposed", "J_meV": -2.0}, {"pair": "Co–Co", "distance_Å": 4.42, "neighbours": 4, "spins": "opposed", "J_meV": 1.0}, {"pair": "Co–Co", "distance_Å": 7.76, "neighbours": 1, "spins": "opposed", "J_meV": -2.4}, {"pair": "Co–Co", "distance_Å": 7.76, "neighbours": 1, "spins": "parallel", "J_meV": -0.6}]}, "ground_state": {"method": "r²SCAN", "program": "dft", "energy_above_hull_meV_per_atom": 5, "magnetic_order": "antiferromagnetic"}, "notes_on_the_results": {"notes": ["In this calculation it is a metal.", "All of one atom's couplings add up to: Co +106 meV. In such a sum each counts as positive where it favours this order. The model fades them out between 12 and 24 Å, and each sum is of the faded ones, though the chief couplings are given whole. Pairs that the crystal's symmetry relates have different couplings in this order, which no Heisenberg model on a rigid lattice would give. One cause may be that the order strains the cell, so that the pairs' lengths differ from those listed by up to 0.05 Å. The couplings are therefore averaged for all but the magnons, and then add up to: Co +96.9 meV. In the model, parallel spins lie 11 meV per spin above this order, with the structure held.", "Cooled in UppASD, the model ends in a spiral or canted state, 2.3 meV per spin below this order. That gain is 4.6% of the cooled state's energy. In that state the Co–Co pairs at 3.00 Å that are parallel in this order have a mean cosine of −0.28, and the Co–Co pairs at 3.92 Å that are parallel in this order have a mean cosine of −0.31.", "In a classical Monte Carlo (UppASD) the cooled state orders at 65 K, against 393 K in mean field. Since that state isn't the collinear order that was calculated, neither of its temperatures is given as a value. Couplings from small turns may not hold so far from the calculated order, so they suggest only that turning some spins would lower it. Moments this small change their size as they turn, which the model leaves out, so the temperatures may be wrong by a factor of two or more.", "The response is on a k-mesh of 245 points, with a smearing of 0.1 eV.", "A metal's distant couplings converge slowly. In our test on 142 metals of up to 16 atoms, by the force theorem, a k-mesh 1.5 times as fine, with the couplings faded out by 36 Å, changed the mean-field temperature by a median 1%. It changed those stiffnesses and magnon speeds that we would give as values by a median 3%, and one in ten by over 14%, and it reversed the order's stability against small turns in 9 of the metals.", "The remaining notes are on the crystal's structure and ground state.", "In its magnetic order, a distortion shifts atoms by up to 0.03 Å, which is averaged out in the structure that is given."]}, "run_times": {"this_property": ["r²SCAN single point (36 atoms, 4×4×4 k-mesh, spin-polarised, light settings): 21 s on 16 vCPUs (AMD EPYC).", "r²SCAN single point with exchange couplings (36 atoms, 245 k-points, spin-polarised): 15 min on 16 vCPUs (Intel Xeon).", "UppASD, classical Heisenberg Monte Carlo temperature scan with the model's ground state and spin waves (16 spins and 21,008 couplings per cell, supercells of some thousands of spins): 9.4 min on 4 vCPUs (Intel Xeon).", "Together these used 4.6 vCPU-hours."]}}